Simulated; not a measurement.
{"formula": "Cr5B3", "space_group": "I4/mcm", "property": "relaxed structure and ground state", "method": {"name": "rev-vdW-DF2", "program": "VASP 6.6.1", "in_general": "The crystal is relaxed with density functional theory in VASP, a plane-wave PAW code, using rev-vdW-DF2, a nonlocal van der Waals functional, with spin. DFT starts from a learned potential's guess (PET-MAD or PET-OMat) where that lies near the starting structure, and from the starting structure too where the guess goes far. A few collinear magnetic orders are tried wherever a moment survives, and the relaxation keeps the starting symmetry unless such an order lowers it. All this is at 0 K, for perfectly ordered crystals, without zero-point energy, spin–orbit coupling or a Hubbard U. VASP gives the energies, forces and stresses, and our own optimiser moves the atoms and the cell, with the stress corrected for the finite cutoff."}, "structure": {"cell": {"a": 5.414, "c": 9.91}, "sites": [["Cr", "4c", 0, 0, 0], ["Cr", "16l", 0.1713, 0.6713, 0.1464], ["B", "4a", 0, 0, 0.25], ["B", "8h", 0.3819, 0.8819, 0]], "relaxed_in": "rev-vdW-DF2", "starting_structure": "a calculated one from the Materials Project", "before_relaxation": {"space_group": "I4/mcm", "cell": {"a": 5.41, "c": 9.864}, "sites": [["Cr", "4c", 0, 0, 0], ["Cr", "16l", 0.1711, 0.6711, 0.146], ["B", "4a", 0, 0, 0.25], ["B", "8h", 0.3819, 0.8819, 0]]}}, "values": {"volume_Å3_per_atom": 9.08, "density_g_per_cm3": 6.69, "formation_energy_eV_per_atom": -0.422, "band_gap_eV": 0.0, "magnetic_order": "none"}, "notes_on_the_results": {"notes": ["Relaxed Cr₅B₃: space group I4/mcm, 16 atoms in the primitive cell, 9.08 Å³ per atom, 6.69 g/cm³", "Neighbours: Cr1 has 6 B (4 at 2.16 and 2 at 2.48 Å) and 8 Cr at 2.48 Å [CrB₆ octahedron, uneven bonds]. Cr2 has 5 B (2 at 2.15, 1 at 2.17 and 2 at 2.25 Å) and 11 Cr at 2.38 to 2.90 Å. B1 has 10 Cr (8 at 2.25 and 2 at 2.48 Å). B2 has 1 B at 1.81 Å and 8 Cr (4 at 2.15, 2 at 2.16 and 2 at 2.17 Å).", "Formation energy: −0.422 eV per atom, from antiferromagnetic bcc Cr (space group Im-3m) and α-rhombohedral B (space group R-3m).", "Magnetism: no moments. No lower state came from starting with parallel or opposed spins.", "Band gap (rev-vdW-DF2): none, so it is a metal. The density of states at the Fermi level, averaged over about 0.1 eV, is 0.76 per eV per atom."]}, "run_times": {"this_calculation": ["The learned potential PET-OMat, first guess at the structure, which DFT may not use (16 atoms): 9 s on 4 vCPUs (AMD EPYC).", "VASP, rev-vdW-DF2 single point, 19 runs: from 53 s (16 atoms, 200 k-points, light settings) to 7.7 min (32 atoms, 100 k-points, spin-polarised, light settings) on 32 vCPUs, summing to 48 min.", "The learned potential PET-OMat, finite-difference Hessian to precondition DFT's relaxation (16 atoms): 9 s on 4 vCPUs (AMD EPYC).", "VASP, rev-vdW-DF2 relaxation (16 atoms, 147 k-points, 4 steps): 3.1 min on 32 vCPUs (AMD EPYC).", "VASP, rev-vdW-DF2 single point with band energies (16 atoms, 288 k-points, bands at 90 k-points): 3.5 min on 32 vCPUs (AMD EPYC).", "Together these used 29 vCPU-hours."]}}